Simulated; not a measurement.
{"formula": "Ca6AgGa2", "space_group": "P4_2/mnm", "property": "electric field gradients and quadrupole couplings", "method": {"name": "r²SCAN", "program": "dft", "known_error": "In our tests on 74 crystals, 83 quadrupole couplings of various elements lay typically 10% from the measured ones, and within 25% four times in five, though small ones can be far off."}, "notes": ["The gradients are for atoms at rest. Vzz is the tensor's principal value of largest size. A coupling is the size of eQVzz/h, for the isotope's tabulated quadrupole moment Q (Stone, IAEA, INDC(NDS)-0833, 2021). A site's number counts its element's sites in the structure's order."], "caution": "Some of these results are doubtful; see the notes after them.", "values": {"sites": {"Ca1": {"Vzz_1e21_V_per_m2": -0.98, "asymmetry": 0.94, "isotope": "43Ca", "quadrupole_coupling_size_MHz": 0.967, "highest_NQR_line_MHz": 0.188}, "Ca2": {"Vzz_1e21_V_per_m2": 0.94, "asymmetry": 0.92, "isotope": "43Ca", "quadrupole_coupling_size_MHz": 0.929, "highest_NQR_line_MHz": 0.181}, "Ag": {"Vzz_1e21_V_per_m2": -2.65, "asymmetry": 0.25}, "Ga": {"Vzz_1e21_V_per_m2": -3.84, "asymmetry": 0.41, "Vzz_axis": "along c", "isotope": "69Ga", "quadrupole_coupling_size_MHz": 15.9, "highest_NQR_line_MHz": 8.15}}}, "structure": {"cell": {"a": 10.041, "c": 5.247}, "sites": [["Ca", "4f", 0.3817, 0.3817, 0], ["Ca", "8i", 0.0335, 0.301, 0], ["Ag", "2a", 0, 0, 0], ["Ga", "4g", 0.287, 0.713, 0]], "relaxed_in": "r²SCAN", "starting_structure": "a calculated one from the Alexandria database"}, "ground_state": {"method": "r²SCAN", "program": "dft", "energy_above_hull_meV_per_atom": 45, "magnetic_order": "none"}, "notes_on_the_results": {"notes": ["By Löwdin's projections, Ga's p orbital along the axis of Vzz holds 1.06 electrons, and the two across it 0.97 each on average. These counts move charge from anions to cations, so they compare only between sites with like neighbours, and to about 0.03 electron. In our tests an imbalance of under 0.2 electron followed the gradient poorly.", "At Ca1, Ca2 and Ag, a coarser mesh of k-points may change the gradient by up to a quarter, or by 0.04 × 10²¹ V/m² where it is small.", "Where the asymmetry is near 1, Vzz's sign and axis say little."]}, "run_times": {"this_property": ["r²SCAN single point with electric field gradients, 2 runs (18 atoms): 11 s (180 k-points) and 18 s (350 k-points) on 16 vCPUs (Intel Xeon).", "r²SCAN single point (18 atoms, 180 k-points): 22 s on 16 vCPUs (Intel Xeon).", "Together these used 14 vCPU-minutes."]}}